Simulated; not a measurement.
{"formula": "KSbSeS", "space_group": "P-1", "property": "lattice thermal conductivity", "of": {"temperature_K": 300}, "method": {"name": "the phonons' Boltzmann equation with three-phonon, four-phonon and isotope scattering, and wave-like tunnelling between branches, on forces from r²SCAN+rVV10", "program": "The DFT code, phono3py 4.13 and FourPhonon 1.3, with our own scripts for the force constants", "known_error": "In our test of r²SCAN near 300 K on 44 crystals that are bonded in three dimensions, it lay typically 13% above single crystals' measured values and 50% above polycrystals', and one in ten was off by a factor of 2."}, "notes": ["Se and S are ordered here on sites with like surroundings, over which a real sample may mix them at random. The conductivity is the ordered model's. Scattering by disorder is left out, so the disordered alloy's may be several times lower, above all where it mixes unlike masses.", "The conductivity is a mean over directions, for the perfect lattice as it is at 0 K, whether or not that survives to this temperature.", "The force constants were fitted to the forces in 178 randomly displaced supercells, with Born charges found by perturbation theory with r²SCAN.", "The strongest bonds set the cubic forces' share, which says little of a loosely held atom.", "The carriers' medians are weighted by the heat that each mode carries, and that of the free path needn't be the product of the other two. These medians follow whichever modes still carry the heat, so more scattering can raise them.", "Branches are counted from the lowest at each wavevector.", "The phonons' mesh has 1,331 wavevectors, and a listed mode's share of the heat is that of all its equivalent wavevectors together. The modes nearest Γ also stand for the longer waves that the mesh misses, so their shares, and those of the lowest frequencies, depend on the mesh.", "Tunnelling between branches is in the conductivity, and is left out of the shares of the heat and of the medians.", "Wavevectors q are in the reciprocal axes of the conventional cell.", "The values leave out spin–orbit coupling.", "The remaining notes are on the crystal's structure and ground state.", "The gap in r²SCAN+rVV10 is typically 20 to 30% too narrow, by our tests."], "structure": {"cell": {"a": 6.284, "b": 6.502, "c": 7.036, "alpha": 113.87, "beta": 109.34, "gamma": 91.69}, "sites": [["K", "2i", 0.1473, 0.3618, 0.257], ["Sb", "2i", 0.4114, 0.0974, 0.7657], ["Se", "2i", 0.1994, 0.8737, 0.2813], ["S", "2i", 0.3668, 0.7281, 0.7743]], "relaxed_in": "r²SCAN+rVV10", "starting_structure": "a calculated one, made by putting other elements into a structure from the Materials Project or the Crystallography Open Database and relaxing it with the learned potential PET-OMat"}, "values": {"conductivity_W_per_m_K": 1.4, "conductivity_by_axis_W_per_m_K": {"a": 1.3, "b": 1.3, "c": 1.8}, "principal_conductivities_W_per_m_K": [1.1, 1.3, 1.8], "isotopically_pure_conductivity_W_per_m_K": 1.4, "conductivity_in_100_nm_grains_W_per_m_K": 1.2, "conductivity_by_axis_within_one_100_nm_grain_W_per_m_K": {"a": 1.1, "b": 1.1, "c": 1.4}, "frequency_below_which_heat_is_carried_in_100_nm_grains_cm-1": {"50%": 34, "90%": 125}, "percent_of_heat_by_the_lowest_three_branches_in_100_nm_grains": 64, "lattice_thermal_diffusivity_mm2_per_s": 1.1, "isochoric_heat_capacity_MJ_per_m3_K": 1.3, "heat_carriers": {"median_free_path_nm": 13, "median_speed_km_per_s": 1.7, "median_lifetime_ps": 8.2, "percent_of_heat_capacity_that_carries_half_the_heat": 2.3}, "frequency_below_which_heat_is_carried_cm-1": {"50%": 30, "90%": 115}, "percent_of_heat_by_frequency_cm-1": {"0 to 20": 28, "20 to 40": 38, "40 to 60": 8, "60 to 80": 9, "80 to 100": 5, "100 to 120": 3, "120 to 140": 3, "140 to 160": 1, "160 to 180": 1, "over 180": 4}, "percent_of_heat_by_branch": {"1": 31, "2": 21, "3": 18, "4": 1, "5": 6, "6": 5, "7 to 24": 17}, "modes_that_carry_the_most_heat": [{"branch": 3, "at": "q = (0, 1/11, −1/11)", "equivalent_wavevectors": 2, "frequency_cm-1": 18, "speed_km_per_s": 3.5, "lifetime_ps": 44, "percent_of_heat": 2.0}, {"branch": 3, "at": "q = (1/11, 0, −1/11)", "equivalent_wavevectors": 2, "frequency_cm-1": 18, "speed_km_per_s": 3.2, "lifetime_ps": 36, "percent_of_heat": 1.4}, {"branch": 2, "at": "q = (1/11, 0, 0)", "equivalent_wavevectors": 2, "frequency_cm-1": 10, "speed_km_per_s": 2.7, "lifetime_ps": 33, "percent_of_heat": 0.9}, {"branch": 2, "at": "q = (0, 0, 1/11)", "equivalent_wavevectors": 2, "frequency_cm-1": 10, "speed_km_per_s": 1.9, "lifetime_ps": 77, "percent_of_heat": 0.9}, {"branch": 3, "at": "q = (1/11, 0, 0)", "equivalent_wavevectors": 2, "frequency_cm-1": 16, "speed_km_per_s": 2.9, "lifetime_ps": 28, "percent_of_heat": 0.9}, {"branch": 3, "at": "q = (0, 1/11, 0)", "equivalent_wavevectors": 2, "frequency_cm-1": 15, "speed_km_per_s": 2.7, "lifetime_ps": 31, "percent_of_heat": 0.9}, {"branch": 3, "at": "q = (0, 0, 1/11)", "equivalent_wavevectors": 2, "frequency_cm-1": 21, "speed_km_per_s": 3.9, "lifetime_ps": 15, "percent_of_heat": 0.8}, {"branch": 3, "at": "q = (1/11, 1/11, −1/11)", "equivalent_wavevectors": 2, "frequency_cm-1": 20, "speed_km_per_s": 2.8, "lifetime_ps": 28, "percent_of_heat": 0.7}], "heat_capacity_weighted_anharmonic_linewidth_percent_of_frequency": 3.9, "cubic_forces_at_classical_thermal_displacements_percent_of_harmonic": 22, "four_phonon_percent_of_heat_carrying_phonons_scattering": 13, "tunnelling_percent_of_conductivity": 10}, "ground_state": {"method": "r²SCAN+rVV10", "program": "dft", "energy_above_hull_meV_per_atom": 3, "magnetic_order": "none"}, "notes_on_the_results": {"notes": ["The direction of the lowest principal value lies 42° from b.", "The conductivity would be 14% higher without four-phonon scattering, and 1% lower in the relaxation-time approximation.", "Our own correction for the longest sound waves, which phono3py's mesh samples poorly, gives 7% of the conductivity.", "The grains' walls are taken to scatter every phonon. The conductivity in grains includes 0.14 W/(m K) of tunnelling, which was calculated again with the walls' scattering added to the modes' widths. The values by axis within one grain include tunnelling.", "Tunnelling isn't calculated again for the mean values without four-phonon scattering and with one isotope of each element, but is held at 0.14 W/(m K).", "By the fitted force constants, the lowest optical mode at Γ is 45 cm⁻¹, with 56% of its kinetic energy on Sb and 35% on Se; and the lowest mode of the waves that double the cell, at q = (0, 1/2, 1/2), is 20 cm⁻¹, with 45% of its kinetic energy on Sb, 21% on K, 21% on S and 13% on Se. Under 40 cm⁻¹ the fit can be off by tens of cm⁻¹, and can hide a weak instability. A mode can be low because its atoms are heavy, so these shares needn't show which atom is held most loosely.", "A separate calculation of its harmonic spectrum, by frozen waves, found no imaginary mode at its own wavevectors."]}, "run_times": {"this_property": ["Drawing of randomly displaced supercells: 2 s on 4 vCPUs (AMD EPYC).", "r²SCAN+rVV10 single point, 162 runs: from 7 s (32 atoms, 2×2×2 k-mesh) to 48 s (40 atoms, 9 k-points) on 16 vCPUs (Intel Xeon), summing to 44 min.", "r²SCAN+rVV10 single point, 20 runs (24 atoms): from 15 s (2×2×2 k-mesh) to 35 s (9 k-points) on 4 vCPUs (Intel Xeon), summing to 8.2 min.", "r²SCAN DFPT permittivity and Born charges with their ground state (8 atoms, 64 k-points, further k-points of its own for the field's response): 71 s on 16 vCPUs (Intel Xeon).", "phono3py and FourPhonon, phonon Boltzmann transport with three-phonon scattering and randomly sampled four-phonon processes, after a fit of force constants to given forces (8 atoms, 1,331 three-phonon q-points): 6.9 min on 16 vCPUs (Intel Xeon).", "Together these used 15 vCPU-hours."]}}